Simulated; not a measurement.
{"formula": "TaNbNiP", "space_group": "P2_1/m", "property": "plasma frequency and Fermi velocity", "method": {"name": "r²SCAN", "program": "The DFT code and BoltzTraP2 26.3.1", "known_error": "In our tests on 28 metals, its plasma frequencies missed the measured ones by 13% in the median and were mostly too high, most of all in the magnets Fe and FeSn, at 1.7 and 2.6 times the measured."}, "notes": ["BoltzTraP2 interpolated the bands from 494 irreducible k-points. The sums over the Fermi surface are at 300 K, without spin–orbit coupling. The plasma frequency is Drude's, unscreened. All electrons are taken to have one mean free path λ, which isn't calculated. Correlations that make electrons heavier are left out."], "values": {"plasma_frequency_eV": 3.47, "rms_fermi_velocity_1e5_m_per_s": 3.7, "resistivity_times_mean_free_path_1e-16_ohm_m2": 16.0, "lowest_plasma_frequency_eV": 2.75, "highest_plasma_frequency_eV": 4.08, "resistivity_times_mean_free_path_along_best_axis_1e-16_ohm_m2": 11.5, "resistivity_times_mean_free_path_along_worst_axis_1e-16_ohm_m2": 25.7}, "structure": {"cell": {"a": 5.005, "b": 3.493, "c": 6.991, "beta": 110.14}, "sites": [["Ta", "2e", 0.1908, 0.25, 0.4244], ["Nb", "2e", 0.1971, 0.25, 0.9236], ["Ni", "2e", 0.6374, 0.25, 0.7795], ["P", "2e", 0.6412, 0.25, 0.284]], "relaxed_in": "r²SCAN", "starting_structure": "a calculated one from the Open Quantum Materials Database"}, "ground_state": {"method": "r²SCAN", "program": "dft", "energy_above_hull_meV_per_atom": 37, "magnetic_order": "none"}, "notes_on_the_results": {"notes": ["The plasma frequency is 4.08 eV along b, 3.44 at 6° from a and 2.75 at 6° from the normal to the ab plane, with a root mean square of 3.47. On their own k-mesh, these sums have 0.48 states per eV and atom at the Fermi level.", "The resistivity times λ is 11.5 × 10⁻¹⁶ Ω m² along b, 16.4 at 6° from a and 25.7 at 6° from the normal to the ab plane, with a harmonic mean of 16.0."]}, "run_times": {"this_property": ["r²SCAN single point with band energies, 3 runs (8 atoms, 378 k-points): from 8 s (bands at 180 k-points) to 12 s (bands at 320 k-points) on 16 vCPUs, summing to 31 s.", "BoltzTraP2, band interpolation and Boltzmann transport, 2 runs (8 atoms, 5 bands): 3 s (494 irreducible k-points) and 4 s (180 irreducible k-points) on 4 vCPUs (Intel Xeon).", "Together these used 8.7 vCPU-minutes."]}}